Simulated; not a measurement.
{"formula": "RbAuPuS3", "space_group": "Cmcm", "property": "Mössbauer parameters", "of": {"nucleus": "197Au"}, "method": {"name": "r²SCAN+rVV10", "program": "dft", "known_error": "Those of linear gold(I) were 11 to 38% too small, and those of square-planar gold(III) up to 1.9 mm/s off, most of all where the measured one is near zero. These runs use the DFT code's usual PAW data, as the ground state did."}, "notes": ["The hyperfine field rests on the calculated magnetic order, leaves out its orbital and dipolar parts, which can be as large, and isn't given as a value. It has hardly been tested at this nucleus, and may be several times off.", "Spin–orbit coupling is left out, which can move the gradients at and beside Au and Pu. In our tests it moved some heavy elements' by next to nothing, and Bi's in Bi₂Se₃ by over half.", "The gradients are those of the magnetic state, whose order, uneven filling of the orbitals or slight distortion can give a site a gradient or an asymmetry that the structure's symmetry forbids.", "The remaining notes are on the crystal's structure and ground state.", "A partly filled 5f shell has several states in r²SCAN, and a calculation can end in one that is up to 0.1 eV per atom above the lowest, with another gap and another ranking of the magnetic orders.", "r²SCAN puts the filled 5f levels of plutonium too high and the empty ones too low, so the real gap may be much wider than r²SCAN's.", "r²SCAN+rVV10 can choose the wrong magnetic order, or give one to a crystal that really has none."], "caution": "The crystal's structure or ground state is in some doubt; see the notes after the results.", "values": {"sites": {"Au": {"isomer_shift_mm_per_s": null, "quadrupole_splitting_mm_per_s": -2.39, "Vzz_1e21_V_per_m2": -22.3, "asymmetry": 0.27, "Vzz_axis": "along c", "contact_hyperfine_field_T": null}}}, "structure": {"cell": {"a": 4.09, "b": 14.435, "c": 10.345}, "sites": [["Rb", "4c", 0, 0.2622, 0.25], ["Au", "4c", 0, 0.5609, 0.25], ["Pu", "4a", 0, 0, 0], ["S", "4c", 0, 0.9438, 0.25], ["S", "8f", 0, 0.3775, 0.536]], "relaxed_in": "r²SCAN+rVV10", "starting_structure": "a calculated one from the Alexandria database"}, "ground_state": {"method": "r²SCAN+rVV10", "program": "dft", "energy_above_hull_meV_per_atom": 0, "magnetic_order": "antiferromagnetic", "kind_of_order_is_decided_in_this_method": false}, "notes_on_the_results": {"notes": ["The parameters are for atoms at rest. Velocities are for the γ ray of 77.3 keV. The splitting has the sign of eQVzz, for the ground level's tabulated quadrupole moment Q of +547 mb (Stone, IAEA, INDC(NDS)-0833, 2021).", "At Au the isomer shift comes out as −0.23 mm/s.", "At Au the calculation gives a contact hyperfine field of size 2.9 T.", "By Löwdin's projections in the DFT code, Au's d orbitals hold 9.63 electrons, and dxy + dx²−y² − (dxz + dyz)/2 − dz² is +0.13, with z along the axis of Vzz. These counts move charge from anions to cations, so they compare only between sites with like neighbours, and to about 0.03 electron. A positive imbalance makes Vzz more positive, but uneven p orbitals, which aren't counted, often outweigh it.", "The isomer shift is against a source in Pt, from the density at the nucleus by a straight line that is fitted to the measured shifts of 12 sites. It misses those by nearly a fifth of their range, so the shift isn't given as a value.", "The remaining notes are on the crystal's structure and ground state.", "The ground state's moments on plutonium are the spins alone, without the orbital moments that spin–orbit coupling brings. The real moments on plutonium, and their order, may be quite different, or they may vanish.", "The magnetic order is undecided, since the lowest states are too close to rank with confidence."]}, "run_times": {"this_property": ["r²SCAN+rVV10 single point with electric field gradients (24 atoms, 72 k-points, spin-polarised): 2.2 min on 4 vCPUs (Intel Xeon).", "r²SCAN+rVV10 single point (24 atoms, 72 k-points, spin-polarised): 1.8 min on 16 vCPUs (Intel Xeon).", "Together these used 38 vCPU-minutes."]}}